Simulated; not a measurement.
{"formula": "Sc5Pd2Bi", "space_group": "I4/mcm", "property": "Bader charges", "method": {"name": "r²SCAN, with Bader's analysis of the density", "program": "our DFT code", "known_error": "In our tests on over 100 crystals, our DFT code's and VASP's mean charges of an element differed by 0.01 e in the median, and by about 0.3 e at most, in perchlorates, where our DFT code's match a calculation with all the electrons."}, "notes": ["Sites are numbered by element in the order of the structure's list, and are given only where an element's atoms differ by 0.05 e or more.", "A Bader charge is not an oxidation state: in a salt it's usually smaller, and in an alloy it also counts how the atoms share the space.", "Our own script averages the atoms' charges, and gives any maximum of the density on a bond between two like atoms of a non-metal or metalloid to those atoms.", "Electrons between the atoms, as in an electride, count as an atom's unless the density has a maximum there.", "The values leave out spin–orbit coupling."], "structure": {"cell": {"a": 7.309, "c": 12.906}, "sites": [["Sc", "4c", 0, 0, 0], ["Sc", "16l", 0.1518, 0.6518, 0.1425], ["Pd", "8h", 0.3606, 0.8606, 0], ["Bi", "4a", 0, 0, 0.25]], "relaxed_in": "r²SCAN", "starting_structure": "a calculated one, made by putting other elements into a structure from the Materials Project or the Crystallography Open Database and relaxing it with the learned potential PET-OMat"}, "values": {"mean_charges_e": {"Sc": 1.36, "Pd": -2.24, "Bi": -2.1}, "charges_of_unlike_sites_e": {"Sc1": 1.45, "Sc2": 1.34}, "mean_basin_volumes_Å3": {"Sc": 13.7, "Pd": 30.4, "Bi": 41.0}, "electrons_outside_the_atoms_per_formula_unit": 0.24}, "ground_state": {"method": "r²SCAN", "program": "our DFT code", "energy_above_hull_meV_per_atom": 35, "magnetic_order": "none"}, "notes_on_the_results": {"notes": ["The density has maxima away from the nuclei, whose 0.24 electrons per formula unit belong to no atom."]}, "run_times": {"this_property": ["Our DFT code, r²SCAN single point with Bader charges (16 atoms, 245 k-points): 97 s on 4 vCPUs (Intel Xeon)."]}}